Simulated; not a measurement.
{"formula": "NbPt", "space_group": "Pmma", "property": "phonon-limited electrical resistivity", "method": {"name": "An attempt at harmonic phonons and their coupling to the electrons by linear response in r²SCAN, without spin–orbit coupling, and then at the Boltzmann equation, whose result our own script scales to the converged plasma energy", "program": "dft", "known_error": "In our tests it gave 0.35 to 1.6 times the measured resistivities of 37 compounds, and typically 0.85 times."}, "notes": ["Spin–orbit coupling is left out, which may matter with Pt.", "The remaining notes are on the crystal's structure and ground state.", "A real form can lie above another if it is made at high pressure or temperature. DFT can also misrank two forms, as r²SCAN puts rutile above anatase, and hcp Co above bcc."], "caution": "Some of these results are doubtful; see the notes after them.", "structure": {"cell": {"a": 4.655, "b": 2.785, "c": 5.028}, "sites": [["Nb", "2e", 0.25, 0, 0.1795], ["Pt", "2f", 0.25, 0.5, 0.6728]], "relaxed_in": "r²SCAN", "starting_structure": "a calculated one from the Materials Project"}, "values": {"resistivity_300K_microohm_cm": null}, "ground_state": {"method": "r²SCAN", "program": "dft", "energy_above_hull_meV_per_atom": 18, "magnetic_order": "antiferromagnetic"}, "notes_on_the_results": {"notes": ["No value is given. The ground state has moments, which a run in PBEsol didn't keep, and this calculation is of the crystal without them.", "The run's numbers follow all the same. They may be far off.", "The DFT code relaxed the crystal again in r²SCAN, where its volume is 0.4% smaller. Linear response gave its harmonic phonons and their coupling to the electrons, on a mesh that stands for a supercell 11 Å wide. The electrons' smearing of 0.4 eV, with which the phonons were calculated, can hide a weak charge-density wave. For the sums over the Fermi surface, the phonons and their coupling were interpolated onto a much denser mesh.", "By the Boltzmann equation, phonons give a perfect crystal 18.1 μΩ cm at 300 K, as the inverse of its mean conductivity. It is 22.6 along a, 13.2 along b and 21.9 along c.", "Carriers, in r²SCAN: a plasma energy of 5.80 eV, 0.72 states per eV per atom at the Fermi level, and a root mean square speed of 0.54 × 10⁶ m/s. The plasma energy is a root mean square over directions. It is 5.16 along a, 7.03 along b and 4.97 along c.", "Scattering: λ = 0.51, and λ_tr = 0.56 with each collision counted by how much it turns the current. Half of λ_tr comes from phonons under 18.8 meV. The lifetime, by Drude's formula, is 8.03 fs.", "In μΩ cm, the resistivity is 1207 λ_tr over the square of the plasma energy in eV, times 0.95 for how fully 300 K excites the phonons, and times 0.95 for the rest: the current favours the states that scatter least, and the bands change within kT of the Fermi level. With only the temperature and the phonons' excitation changed, as in Ziman's formula, it rises by 0.364% per K at 300 K, and falls to 2.66 μΩ cm at 77 K, where that formula errs high. Half of the resistivity at 77 K comes from phonons under 15.6 meV.", "The mean free path, weighted by the current, is 5.60 nm. A square wire 8 nm wide along b, the best of three directions at right angles, would have 16.6 μΩ cm, if its walls scatter every electron diffusely. Wires in other directions may differ: in our two tests on cubic metals, they gave up to 7% more in NiAl, and about twice as much in ReO₃.", "By Drude's formula, the resistivity is scaled from the plasma energy on the Fermi surface's mesh to the converged one. The mean free path isn't scaled, and its change with the mesh isn't given. With an eighth of the points on the mesh for the Fermi surface, the resistivity comes out within 1%, and the wire's differs by 1%. The full mesh's density of states is within 3% of the converged one. The phonons' own mesh wasn't refined. At q = (0.5, 0, 0), q = (0.5, 0, 0.5), q = (0.5, 0.5, 0) and q = (0.5, 0.5, 0.5) in the reciprocal axes of the cell that is given, where a distortion would double the primitive cell, the phonons are merely interpolated, so an instability there could be missed.", "The remaining notes are on the crystal's structure and ground state.", "The crystal lies 18 meV per atom above another structure of this formula, one built by analogy with a form of VPt, in space group P4/mmm.", "DFT often gives a metal weak moments that the real one lacks, so this one's may not be real."]}, "run_times": {"this_property": ["r²SCAN single point (4 atoms, 144 k-points): 4 s on 4 vCPUs (AMD EPYC).", "r²SCAN relaxation (4 atoms, 600 k-points, 5 steps): 10 s on 4 vCPUs (AMD EPYC).", "r²SCAN relaxation (4 atoms, 3,024 k-points, 5 steps): 14 s on 16 vCPUs (AMD EPYC).", "r²SCAN DFPT electron–phonon coupling with its ground state, Boltzmann resistivity and Eliashberg equations (4 atoms, 648 k-points, 24-point q-mesh, 12,288-point fine k- and q-mesh): 6.6 min on 60 vCPUs (Intel Xeon).", "Together these used 6.7 vCPU-hours."]}}